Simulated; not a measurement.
{"fragment": "SiH2Cl2", "formula": "SiH2Cl2", "covered_by": "CH3*, 6 in the cell, or 3.8 a nm²", "face": "PtSi(011)", "about": "Part of a network of reactions for the thermal atomic layer deposition of PtSi on itself. The slab was cut from the crystal at rev-vdW-DF2's lattice (a = 5.657, b = 3.626, c = 5.967 Å), and is 8.2 Å thick, with its lowest 50% of atoms held and Si outermost. In rev-vdW-DF2 it had the lowest surface energy of 37 endings of 9 low-index faces that aren't polar, each in its smallest cell, at chemical potentials midway between those of the film's equilibria with its two neighbouring solids. In rev-vdW-DF2's tests of this slab with Cl, CO and an adatom, a finer k-mesh than the energies' moved an energy of adsorption by up to 0.02 eV (1.4%), and more held layers by 0.11 eV (9.7%), where the percentages are of those energies' mean size.", "method": "Plane-wave PAW DFT in our DFT code. rev-vdW-DF2 made the structures and vibrations, from starts that learned potentials proposed, and r²SCAN+rVV10, optB88-vdW and RPBE are single points on those structures. optB88-vdW is close kin to rev-vdW-DF2, so their agreement shows little. RPBE has no dispersion, so it binds large fragments too weakly, to the slab and to each other. A star marks what is adsorbed. Energies are electronic, with no zero-point energy unless they say so. PET-MAD ran with D3 dispersion. The slab is Pt48Si48, with its lowest 48 atoms held, in a cell of 1.58 nm² by 25 Å, with a dipole correction. Its k-mesh is 2×2 shifted for structures and 2×2 shifted for energies, which are extrapolated from a Gaussian smearing of 0.2 eV. Each energy had a search for lower electronic states. rev-vdW-DF2's also tested for a magnet, and the other methods have spin only where it found one. In a bond or a structure the slab's atoms are marked (s) and the layer's (l), and z is from the slab's highest atom under the layer alone. Atoms count as bonded within 1.22 times the sum of their covalent radii plus 0.1 Å, and hollows of different stacking aren't told apart. Wavenumbers are with the slab held still, so by the reduced mass the stretch of a bond to one of its atoms is too low, by up to about half where that atom is much the lighter. The layer is held still too, so the stretch of a heavy atom's bond to one of its light atoms can be several times too low. The layer's copies are spectators, and whatever the equation names is added to them. Every structure has that same count, which stay whole on the slab but are arranged anew, and its energy is taken against the layer alone, as its own search arranged it, which needn't be the lowest way. What is added can squeeze the spectators into the rest of a small cell, which can cost more than on a wide face at this coverage. Only a metal atom that is added, bare or in a complex, may bond to spectators, and not if one of its ligands is their like. Any other bond to one counts as another species, and so as another step. Whether such a layer would form, or last at a process's temperature, isn't tested here.", "the_layer_alone_in_rev-vdW-DF2": {"copies_by_their_bonds": {"C to 1 Si": 6}}, "known_errors": ["Against 9 binding energies of H, O and small molecules on Ru, Rh and Ir, derived from measurements, the mean absolute error was 0.33 eV (29% of the mean size) in rev-vdW-DF2, 0.49 (43%) in r²SCAN+rVV10, 0.33 (29%) in optB88-vdW and 0.29 (25%) in RPBE. In rev-vdW-DF2, all of them were too strong. RPBE's error is mostly that of NH₃ and two alkanes, which it binds too weakly or not at all. In rev-vdW-DF2, 7 differences between them of over 0.2 eV (0.61 on average) were 25% off, and 100% had the right sign. So rev-vdW-DF2 missed our pass mark (0.2 eV and 25%, with differences under 50% off and 85% right in sign). Trends between faces are barely tested. No measured case had a halogen, a precursor or a large ligand, or was on Mo or a compound.", "That check is of clean faces. Among spectators only two values were checked, water's binding among O on Ru and CO's barrier to burning among O on Rh (with 0.44 of a layer, against the measured 0.5), and the mean absolute error was 0.18 eV (20% of the mean size) in rev-vdW-DF2, 0.33 (37%) in r²SCAN+rVV10, 0.18 (21%) in optB88-vdW and 0.27 (30%) in RPBE. These are too few for a pass.", "A lower arrangement may exist. A fragment that is no step's reactant has seldom had such a start.", "Of 161 random states and tops on covered faces, a search twice as long from another seed found one lower by over 0.1 eV for 29 (18%), by 1.12 eV at most, and only a higher one for 25. It found one for 1 of the 2 that had none.", "In 14 random cases with no spin in the narrower cells, VASP's r²SCAN+rVV10 gave the saddles' heights over their two ends within 0.008 eV of this program's on average (1.0% of their mean size), and 0.04 eV at worst."], "search": "The learned potential PET-MAD relaxed 56 starts, and then 32 changes to the lowest. The starts brought the free molecule down onto the layer or into a hole in it, or took its poses from the clean face, so a lower form may lie behind a barrier. Another learned potential relaxed the lowest again. DFT relaxed 5 of the proposed structures.", "reaction": "SiH2Cl2(g) → SiH2Cl2*", "its_energy_eV": {"covered": {"rev-vdW-DF2": -0.42, "r²SCAN+rVV10": -0.45, "optB88-vdW": -0.53, "RPBE": 0.19, "range": "0.72 eV, 181% of their mean size (0.11 eV without RPBE)", "signs": "differ, but only by RPBE's"}, "clean": {"rev-vdW-DF2": -0.36, "r²SCAN+rVV10": -0.4, "optB88-vdW": -0.46, "RPBE": 0.22}}, "rise_from_the_clean_face_eV": {"rev-vdW-DF2": -0.07, "r²SCAN+rVV10": -0.05, "optB88-vdW": -0.07, "RPBE": -0.03, "range": "0.04 eV, of values near zero (0.02 eV without RPBE)", "signs": "too near zero to tell"}, "in_rev-vdW-DF2": {"bonded": "it lies clear of the slab", "bonded_on_the_clean_face": "no bond to the slab", "bonds_to_the_slab_Å": "none, and the nearest contact is 3.15 Å", "own_bonds_Å": {"Cl1–Si2": 2.07, "Si2–H3": 1.48, "Si2–H4": 1.48, "Si2–Cl5": 2.07}, "bader_charge_e": -0.06, "bader_charges_e": {"Cl1": -0.75, "Si2": 2.71, "H3": -0.64, "H4": -0.64, "Cl5": -0.75}, "work_function_eV": {"the_layer_alone": 4.23, "with_it": 4.55}, "wavenumbers_cm-1": "18 30 35 42 54 78 176 481 532 574 686 795 880 2184 2218", "to_the_nearest_spectators_Å": ["Cl1–H(l) 3.04", "Cl1–H(l) 3.12", "Cl5–H(l) 3.19"], "structure_Å": "Cl1 0.00 0.00 3.77; Si2 1.38 -1.27 2.89; H3 2.26 -0.49 1.99; H4 0.66 -2.38 2.24; Cl5 2.56 -2.07 4.39; H(l) 0.54 2.58 2.26; H(l) -2.22 -1.57 2.25; H(l) 4.43 -3.67 2.36"}, "run_times": ["a search for a fragment's layers with the learned potential PET-MAD (176 atoms): 6,573 s on 16 vCPUs (AMD EPYC).", "anneals by molecular dynamics, and relaxations with a learned potential, and not DFT (120 atoms): 118 s on one shared H100.", "relaxations with a learned potential, and not DFT, 2 runs (120 to 125 atoms): 1 s each on one shared H100.", "rev-vdW-DF2 relaxation of a slab in our DFT code, 9 runs (120 to 125 atoms): 216 to 757 s each on 16 vCPUs (AMD EPYC, Intel Xeon).", "rev-vdW-DF2 single point on a slab in our DFT code, with a search for lower electronic states, 3 runs (120 to 125 atoms): 105 to 787 s each on 16 vCPUs (AMD EPYC, Intel Xeon).", "a search for a fragment's poses with the learned potential PET-MAD (101 atoms): 426 s on 16 vCPUs (Intel Xeon).", "a search for a fragment's poses among spectators with the learned potential PET-MAD (125 atoms): 512 s on 16 vCPUs (AMD EPYC).", "r²SCAN+rVV10 single point on a slab in our DFT code, with a search for lower electronic states, 2 runs (120 to 125 atoms): 239 to 258 s each on 16 vCPUs (AMD EPYC, Intel Xeon).", "optB88-vdW single point on a slab in our DFT code, with a search for lower electronic states, 2 runs (120 to 125 atoms): 64 to 70 s each on 16 vCPUs (AMD EPYC).", "RPBE single point on a slab in our DFT code, with a search for lower electronic states, 2 runs (120 to 125 atoms): 45 s each on 16 vCPUs (AMD EPYC, Intel Xeon).", "rev-vdW-DF2 force constants of an adsorbate by finite differences in our DFT code (125 atoms): 2,130 s on 16 vCPUs (Intel Xeon)."]}